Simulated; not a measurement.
{"formula": "Ge(TeO3)2", "space_group": "P2_1/c", "property": "Raman spectrum", "method": {"name": "harmonic modes at Γ, from force constants, Born charges and Raman tensors by perturbation theory in r²SCAN, with Placzek's formula for a powder's areas at 532 nm and 300 K, off resonance", "program": "The DFT code, with our own scripts for the modes, their symmetries and their areas", "known_error": "In our tests on 40 insulators, half of 110 measured Raman lines were met within 1.4%, and nine in ten within 7%; the line of largest area was the one that is measured strongest in 8 of 10 crystals (whose spectra we took from memory), and no efficiency was set against a measured one."}, "notes": ["Strongest means of largest area. Widths aren't calculated, and a narrow line may stand taller.", "Only a few kinds of bond are examined in naming a mode's motion, so it may also stretch others.", "The values leave out spin–orbit coupling.", "The remaining notes are on the crystal's structure and ground state.", "The gap in r²SCAN is typically 20 to 30% too narrow, by our tests."], "values": {"lines_allowed_by_symmetry": 24, "strongest_line_cm-1": 509, "strongest_line_percent_of_area": 39, "strongest_line_efficiency_1e-9_per_cm_per_sr": 540, "total_efficiency_1e-9_per_cm_per_sr": 1400, "lines": [{"frequency_cm-1": 63, "symmetry": "Ag", "area_percent_of_strongest": 7, "kinetic_energy_and_motion": "Te 73%, O 27%"}, {"frequency_cm-1": 104, "symmetry": "Ag", "area_percent_of_strongest": 2, "kinetic_energy_and_motion": "Te 81%, O 19%"}, {"frequency_cm-1": 106, "symmetry": "Bg", "area_percent_of_strongest": 2, "kinetic_energy_and_motion": "Te 77%, O 23%"}, {"frequency_cm-1": 136, "symmetry": "Bg", "area_percent_of_strongest": 1, "kinetic_energy_and_motion": "Te 67%, O 33%"}, {"frequency_cm-1": 144, "symmetry": "Ag", "area_percent_of_strongest": 7, "kinetic_energy_and_motion": "Te 66%, O 34%"}, {"frequency_cm-1": 147, "symmetry": "Bg", "area_percent_of_strongest": 3, "kinetic_energy_and_motion": "Te 85%, O 15%"}, {"frequency_cm-1": 183, "symmetry": "Bg", "area_percent_of_strongest": 2, "kinetic_energy_and_motion": "O 79%, Te 21%"}, {"frequency_cm-1": 197, "symmetry": "Ag", "area_percent_of_strongest": 7, "kinetic_energy_and_motion": "O 67%, Te 33%"}, {"frequency_cm-1": 264, "symmetry": "Bg", "area_percent_of_strongest": 2, "kinetic_energy_and_motion": "O 91%"}, {"frequency_cm-1": 304, "symmetry": "Ag", "area_percent_of_strongest": 2, "kinetic_energy_and_motion": "O 91%"}, {"frequency_cm-1": 340, "symmetry": "Ag", "area_percent_of_strongest": 10, "kinetic_energy_and_motion": "O 96%"}, {"frequency_cm-1": 379, "symmetry": "Bg", "area_percent_of_strongest": 2, "kinetic_energy_and_motion": "O 97%"}, {"frequency_cm-1": 436, "symmetry": "Ag", "area_percent_of_strongest": 24, "kinetic_energy_and_motion": "O 94%"}, {"frequency_cm-1": 446, "symmetry": "Bg", "area_percent_of_strongest": "<1", "kinetic_energy_and_motion": "O 92%"}, {"frequency_cm-1": 447, "symmetry": "Ag", "area_percent_of_strongest": 7, "kinetic_energy_and_motion": "O 98%; stretches Ge–O"}, {"frequency_cm-1": 474, "symmetry": "Bg", "area_percent_of_strongest": 3, "kinetic_energy_and_motion": "O 97%"}, {"frequency_cm-1": 509, "symmetry": "Ag", "area_percent_of_strongest": 100, "kinetic_energy_and_motion": "O 91%"}, {"frequency_cm-1": 543, "symmetry": "Bg", "area_percent_of_strongest": "<1", "kinetic_energy_and_motion": "O 94%; stretches Ge–O"}, {"frequency_cm-1": 640, "symmetry": "Ag", "area_percent_of_strongest": 17, "kinetic_energy_and_motion": "O 93%; stretches Te–O"}, {"frequency_cm-1": 651, "symmetry": "Bg", "area_percent_of_strongest": "<1", "kinetic_energy_and_motion": "O 92%; stretches Te–O"}, {"frequency_cm-1": 662, "symmetry": "Ag", "area_percent_of_strongest": 6, "kinetic_energy_and_motion": "O 92%; stretches Te–O"}, {"frequency_cm-1": 757, "symmetry": "Bg", "area_percent_of_strongest": 9, "kinetic_energy_and_motion": "O 94%; stretches Te–O"}, {"frequency_cm-1": 794, "symmetry": "Ag", "area_percent_of_strongest": 42, "kinetic_energy_and_motion": "O 96%; stretches Te–O and Ge–O"}, {"frequency_cm-1": 795, "symmetry": "Bg", "area_percent_of_strongest": "<1", "kinetic_energy_and_motion": "O 94%; stretches Te–O"}], "optical_modes_by_where_symmetry_allows_them": {"Raman": "12Ag + 12Bg", "infrared": "14Au + 13Bu"}, "mean_electronic_permittivity": 3.66}, "structure": {"cell": {"a": 5.249, "b": 7.129, "c": 8.955, "beta": 124.51}, "sites": [["Ge", "2a", 0, 0, 0], ["Te", "4e", 0.3, 0.1565, 0.7804], ["O", "4e", 0.1867, 0.0877, 0.2383], ["O", "4e", 0.2742, 0.7076, 0.588], ["O", "4e", 0.2882, 0.1477, 0.9887]], "relaxed_in": "r²SCAN", "starting_structure": "a measured one from the Crystallography Open Database"}, "ground_state": {"method": "r²SCAN", "program": "dft", "energy_above_hull_meV_per_atom": 0, "magnetic_order": "none"}, "notes_on_the_results": {"notes": ["In the vibration at 509 cm⁻¹, with the largest move of an atom taken as 0.1 Å, the first-order changes of length include +0.02 to +0.05 Å for Te–O (1.88 to 1.90 Å long, and changing most at 1.90) and 0.00 to +0.07 Å for Ge–O (1.88 to 1.90 Å long).", "For the three strongest lines, the sites with at least 15% of the kinetic energy are: O1 (46%), O2 (28%) and O3 (17%) in the Ag line at 509 cm⁻¹; O2 (38%), O1 (31%) and O3 (27%) in the Ag line at 794 cm⁻¹; O3 (63%) and O2 (29%) in the Ag line at 436 cm⁻¹. An element's sites are numbered in the structure's order.", "A separate calculation of its harmonic spectrum, by frozen waves, found no imaginary mode at its own wavevectors."]}, "run_times": {"this_property": ["r²SCAN DFPT Γ-point phonons, permittivity and Born charges with their ground state (18 atoms, 36 k-points, further k-points of its own for the field's response): 38 s on 16 vCPUs (AMD EPYC).", "r²SCAN DFPT Raman tensors and χ⁽²⁾ with their ground state (18 atoms, 18 k-points, 36-point k-mesh for the density and further k-points of its own for the field's response): 1.7 min on 16 vCPUs (AMD EPYC).", "Together these used 37 vCPU-minutes."]}}